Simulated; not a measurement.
{"formula": "Ni5Ge3", "space_group": "Cmmm", "property": "optical response and colour of a metal", "method": {"name": "r²SCAN", "program": "dft", "known_error": "In our tests on 21 metals, its reflectance near 633 nm missed the measured one by 4 percentage points in the median, but by 19 to 28 in copper, TiN and AuAl₂, and in an earlier test by 38 in VN."}, "notes": ["The spectrum is that of independent particles, without local fields or spin–orbit coupling. The free electrons' damping isn't calculated, but taken as 0.1 eV. The transitions between bands are smeared by 0.1 eV, and their lifetimes, which would smooth peaks and dips, are left out.", "A reflectance is a flat surface's at normal incidence, and the colour is that of its mirror reflection in daylight. They and ε are means over polarisations. The film is free-standing and has that mean ε, and the sunlight is AM1.5G. The sphere is far smaller than the wavelength, and a value for a range is a mean over photon energy.", "The lowest plasmon is taken as the first energy at which ε₁ rises through zero with an ε₂ under 2, or under 5 if that zero is sharp. The strongest peak of energy loss can lie far higher. Over 8 eV ε₁ often grazes zero, so the plasmon can be many eV wide, and another zero could have counted. Its energy hasn't been tested against measurement."], "structure": {"cell": {"a": 6.434, "b": 7.674, "c": 3.803}, "sites": [["Ni", "2a", 0, 0, 0], ["Ni", "4e", 0.25, 0.25, 0], ["Ni", "4h", 0.2972, 0, 0.5], ["Ge", "2b", 0.5, 0, 0], ["Ge", "4j", 0, 0.2008, 0.5]], "relaxed_in": "r²SCAN", "starting_structure": "a calculated one from the Alexandria database"}, "values": {"unscreened_plasma_energy_of_free_electrons_eV": 5.0, "least_unscreened_plasma_energy_over_polarisations_eV": 4.32, "polarisation_of_plasmon_and_onset": "along c", "lowest_plasmon_eV": 19.46, "interband_onset_eV": null, "reflectance_percent": {"450 nm": 44, "550 nm": 49, "633 nm": 53, "650 nm": 54}, "permittivity_at_633_nm": {"ε1": -2.5, "ε2": 17}, "interband_ε2": {"0.5 eV": 44, "0.75 eV": 21, "1 eV": 24, "1.25 eV": 24, "1.5 eV": 21, "2 eV": 16, "3 eV": 10, "5 eV": 14}, "plasmonic_quality_−ε1/ε2_at_633_nm": 0.15, "colour_CIELAB": {"L*": 76, "a*": 1, "b*": 6, "C*": 6}, "sunlight_absorbed_by_an_opaque_piece_percent": 43, "daylight_through_a_10_nm_film_percent": 30, "width_of_hyperbolic_range_eV": 0.0, "absorption_of_a_small_sphere_in_water_um2_per_um3": {"400 to 700 nm": 18, "700 to 1350 nm": 6.1}, "mean_interband_ε2_from_800_to_2500_nm": 25}, "ground_state": {"method": "r²SCAN", "program": "dft", "energy_above_hull_meV_per_atom": 92, "magnetic_order": "none"}, "notes_on_the_results": {"notes": ["The free electrons' plasma energy is 5.00 eV (4.3 along a, 4.7 along b and 5.8 along c). The plasmon is given for light polarised along c, where the crystal conducts best. That polarisation's ε₁ first rises through zero at 2.19 eV, but with an ε₂ of 13 that is too damped to count as a plasmon. The lowest zero that is sharp, or has little loss, is the plasmon at 19.46 eV.", "Up to 8 eV, the mean ε₂ of the transitions between bands has a local peak of 14 at 5.2 eV. For light polarised along c, the ε₂ of the transitions between bands is already over 1 at 0.3 eV, the lowest energy that is looked at, so no onset is given. A clear window, in which it stays under 1 just above the plasmon, is looked for only where the plasmon lies under 5 eV.", "At 633 nm, by axis, ε is −6.1 + 22i along a, −0.04 + 15i along b and −1.5 + 14i along c. Depending on the polarisation, it reflects 61% along a, 49% along b and 50% along c, a contrast of 12 points.", "The absorption of a small sphere of it in water has no strong, clear peak between 0.5 and 5 eV. The sphere's plasmon needs ε₁ near −3.5 and a small ε₂.", "From 1.97 eV to 2.95 eV, ε₁ is negative for one polarisation and positive for another, and that is the widest of several such stretches. But to count as hyperbolic it has to be larger in size than ε₂ in both, and no such range is 0.05 eV wide. Within that stretch it comes nearest at 2.24 eV, where ε is −5.0 + 16i along a, 2.3 + 14i along b and 0.34 + 13i along c.", "The remaining notes are on the crystal's structure and ground state.", "The crystal lies 92 meV per atom above another structure of this formula, one from the Materials Project in space group C2/c."]}, "run_times": {"this_property": ["r²SCAN single point with independent-particle optics (8 atoms, 686 k-points, 124 bands, k·p interpolation between the k-points): 2.1 min on 4 vCPUs (AMD EPYC)."]}}